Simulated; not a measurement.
{"formula": "Rb2Zn(H2P2O7)2·2H2O", "space_group": "P-1", "property": "band gap", "method": {"name": "HSE06, without phonons or spin–orbit coupling, but for the values that name the coupling", "program": "dft"}, "notes": ["Coordinates of k are in the reciprocal axes of the conventional cell."], "structure": {"cell": {"a": 6.93, "b": 7.382, "c": 7.735, "alpha": 81.46, "beta": 70.85, "gamma": 85.33}, "sites": [["Rb", "2i", 0.4023, 0.7777, 0.2084], ["Zn", "1a", 0, 0, 0], ["H", "2i", 0.1163, 0.3208, 0.7902], ["H", "2i", 0.1208, 0.1861, 0.6478], ["H", "2i", 0.2369, 0.4639, 0.0424], ["H", "2i", 0.4239, 0.2338, 0.4176], ["P", "2i", 0.1551, 0.2324, 0.2576], ["P", "2i", 0.2616, 0.6951, 0.7457], ["O", "2i", 0.0537, 0.2125, 0.7747], ["O", "2i", 0.0864, 0.7339, 0.6475], ["O", "2i", 0.1908, 0.1147, 0.1064], ["O", "2i", 0.2345, 0.1562, 0.4134], ["O", "2i", 0.2462, 0.4255, 0.1724], ["O", "2i", 0.2373, 0.5015, 0.8444], ["O", "2i", 0.2537, 0.8418, 0.8633], ["O", "2i", 0.4533, 0.7084, 0.5691]], "relaxed_in": "r²SCAN", "starting_structure": "a calculated one from the Materials Project"}, "values": {"band_gap_eV": 7.08, "gap_type": "indirect", "valence_top_at": "zone-boundary point k = (0.5, 0, 0)", "conduction_bottom_at": "Γ", "least_direct_gap_eV": 7.12, "least_direct_gap_at": "Γ", "band_gap_with_spin_orbit_eV": 7.08}, "ground_state": {"method": "r²SCAN", "program": "dft", "energy_above_hull_meV_per_atom": 0, "band_gap_eV": 5.83, "magnetic_order": "none"}, "notes_on_the_results": {"notes": ["Spin–orbit coupling doesn't change the gap in r²SCAN on this structure, and so is taken not to change HSE06's."], "on_the_method": {"known_error": "In our tests on 19 crystals other than halides to which it gave over 6 eV, HSE06 missed the measured gap, mostly an edge of absorption, by 0.65 eV on average, and was usually too narrow."}}, "run_times": {"this_property": ["HSE06 single point with band energies (31 atoms, 18 k-points, bands at 6 k-points): 30 s on 16 vCPUs (AMD EPYC).", "r²SCAN+SOC single point with band energies (31 atoms, 36 k-points, with a search for the band edges over many further k-points): 28 s on 16 vCPUs (AMD EPYC).", "Together these used 15 vCPU-minutes.", "Of these, the runs added for a study of the band edges with spin–orbit coupling (methods run: r²SCAN+SOC) used 7.5 vCPU-minutes.", "A calculation may also rest on runs that weren't added for it."]}}